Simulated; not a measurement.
{"formula": "Na4CP2O7·2H2O", "space_group": "P-4", "property": "vacancy", "of": {"defect": "O vacancy", "site": ["O", "4h", 0.158, 0.8198, 0.3494], "charge": 0}, "method": {"name": "r²SCAN+rVV10 supercell, relaxed in a fixed cell", "program": "dft", "known_error": "In 25 pure metals the vacancy's energy was 0.3 eV from the measured one on average and up to 1.1 eV off, and O's in twelve oxides 0.8 eV and up to 1.9; no alloy or metallic compound was checked, and of magnetic compounds only two oxides, whose O vacancies were 0.3 and 0.9 eV too high."}, "notes": ["It is in a supercell of 80 atoms that repeats every 10.5 Å.", "In the compound the chemical potential of O is at most its element's, and wherever it is lower, the vacancy costs less by as much.", "Only the neutral defect was calculated, though in a crystal with a gap a charged one may cost less.", "An element's sites are numbered in the order in which the structure lists them.", "The remaining notes are on the crystal's structure and ground state.", "The gap in r²SCAN+rVV10 is typically 20 to 30% too narrow, by our tests."], "structure": {"cell": {"a": 8.367, "c": 6.361}, "sites": [["Na", "4h", 0.0335, 0.3022, 0.1423], ["Na", "4h", 0.3176, 0.5739, 0.303], ["H", "4h", 0.071, 0.1823, 0.6994], ["H", "4h", 0.1495, 0.8243, 0.5018], ["C", "2g", 0, 0.5, 0.6437], ["P", "4h", 0.1699, 0.5924, 0.7929], ["O", "2g", 0, 0.5, 0.4499], ["O", "4h", 0.1111, 0.7672, 0.804], ["O", "4h", 0.158, 0.8198, 0.3494], ["O", "4h", 0.1749, 0.5137, 0.0073], ["O", "4h", 0.3195, 0.5726, 0.6631]], "relaxed_in": "r²SCAN+rVV10", "starting_structure": "a measured one from the Crystallography Open Database"}, "values": {"formation_energy_with_its_atom_put_in_its_element_eV": 3.55, "the_same_with_no_atom_moved_eV": 6.51, "element_as": "O₂ molecules", "change_of_net_moment_muB": 0.0}, "ground_state": {"method": "r²SCAN+rVV10", "program": "dft", "energy_above_hull_meV_per_atom": 146, "magnetic_order": "none"}, "notes_on_the_results": {"notes": ["Of the sites that DFT relaxed, the cheapest is O3.", "Relaxing moves the nearest atoms: 2 H by 0.56 Å inwards. The distances that shorten by 0.4 Å or more, to under 3.6 Å, are 1 H–H from 1.57 to 0.75 Å, 1 H–Na from 2.95 to 2.50 Å, 2 H–O from 3.98 to 3.34 Å and 1 H–O from 4.09 to 3.48 Å.", "The crystal's gap in r²SCAN+rVV10 is 2.53 eV, and the vacancy leaves no level deep in it, and no free electrons or holes. Its filled levels lie in the valence band or near it, so any electrons that it frees lie that low, which doesn't rule out a deep donor.", "A learned potential (PET-OMat) gave DFT its first guess, and found no other low minimum by pushing the atoms around this vacancy. From the undistorted crystal, DFT reached the same energy. Further sites were relaxed only with that potential, which puts O2, O5, O4 and O1 higher, though it can misrank them."]}, "run_times": {"this_property": ["The learned potential PET-OMat, relaxations of a supercell with a vacancy (79 atoms, 5 defect positions): 2.8 min on 16 vCPUs (AMD EPYC).", "r²SCAN+rVV10 relaxation in a fixed cell, 3 runs (2×2×2 k-mesh): from 24 s (79 atoms, 7 steps) to 30 s (79 atoms, 12 steps) on 16 vCPUs (AMD EPYC), summing to 81 s.", "r²SCAN+rVV10 single point, 7 runs: from 10 s (40 atoms, 54 k-points) to 27 s (79 atoms, 3×3×3 k-mesh) on 16 vCPUs (AMD EPYC), summing to 2.4 min.", "r²SCAN+rVV10 single point (40 atoms, 16 k-points): 16 s on 4 vCPUs (AMD EPYC).", "Together these used 1.8 vCPU-hours.", "Its runs, timed or not, include those on the perfect crystal, but not any shared ones behind its element's energy."]}}